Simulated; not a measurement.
{"formula": "TeSe3O9", "space_group": "Cc", "property": "Seebeck coefficient against doping and temperature", "of": {"carriers": "electrons"}, "method": {"name": "Boltzmann equation at a constant relaxation time, on r²SCAN's bands with spin–orbit coupling", "program": "The DFT code and BoltzTraP2 26.3.1", "known_error": "In our only tests with gaps over 1 eV in r²SCAN, on three oxides and TiCoSb, whose gaps reach 2.2 eV, it fell short of all 14 measured coefficients, typically by a third."}, "notes": ["BoltzTraP2 interpolated the bands from 63 k-points that symmetry leaves distinct, and misses further points near the edges by about 1 meV.", "Each mass is that of one parabolic band with as many electrons and the same conductivity or Seebeck coefficient.", "The values without an axis are for grains of all orientations side by side. In so low a symmetry the axes are the conductivity's principal ones, which are found anew at each doping and temperature.", "While one sign of carrier conducts, the coefficient depends on how the relaxation time changes with energy, and not on its length. The second set of values has scattering in proportion to the density of states, which in doped crystals missed measurements by more, nearly always falling short, and sometimes had the wrong sign.", "The highest power factor is sought among the dopings of 10¹⁷ to 10²¹ per cm³ that give the coefficient the carriers' own sign, and leave the Fermi level within 0.5 eV of the gap.", "Doping only moves the Fermi level in the static crystal's bands, which is crude at 10²¹ per cm³. Phonon drag and polarons are left out, and whether the crystal can be so doped or so heated isn't calculated.", "The remaining notes are on the crystal's structure and ground state.", "The gap in r²SCAN is typically 20 to 30% too narrow, by our tests."], "caution": "The crystal's structure or ground state is in some doubt; see the notes after the results.", "values": {"net_doping_per_cm3": [1e+18, 1e+19, 1e+20, 1e+21], "seebeck_coefficient_microvolt_per_K": {"300 K": [-623, -425, -232, -64], "600 K": [-694, -496, -298, -104], "900 K": [-727, -529, -330, -131]}, "seebeck_coefficient_with_scattering_by_density_of_states_microvolt_per_K": {"300 K": [-566, -368, -177, -13], "600 K": [-645, -446, -249, -57], "900 K": [-687, -489, -291, -92]}, "seebeck_coefficient_by_axis_microvolt_per_K": {"best conducting": {"300 K": [-617, -419, -226, -61], "600 K": [-688, -490, -292, -98], "900 K": [-721, -522, -324, -124]}, "second": {"300 K": [-627, -429, -236, -66], "600 K": [-696, -498, -300, -103], "900 K": [-726, -528, -329, -127]}, "third": {"300 K": [-630, -432, -238, -69], "600 K": [-705, -506, -309, -119], "900 K": [-743, -544, -346, -151]}}, "conductivity_over_relaxation_time_1e18_per_ohm_m_s": {"300 K": [0.009, 0.089, 0.87, 6.2], "600 K": [0.0058, 0.058, 0.56, 4.2], "900 K": [0.0038, 0.038, 0.37, 2.9]}, "conductivity_over_relaxation_time_by_axis_1e18_per_ohm_m_s": {"best conducting": {"300 K": [0.013, 0.13, 1.3, 8.5], "600 K": [0.0082, 0.082, 0.79, 5.7], "900 K": [0.0052, 0.052, 0.5, 3.9]}, "second": {"300 K": [0.0088, 0.087, 0.85, 6.4], "600 K": [0.0059, 0.058, 0.57, 4.2], "900 K": [0.0038, 0.038, 0.37, 2.9]}, "third": {"300 K": [0.005, 0.05, 0.49, 3.7], "600 K": [0.0035, 0.034, 0.34, 2.6], "900 K": [0.0024, 0.024, 0.24, 1.9]}}, "fermi_level_above_the_conduction_band_bottom_eV": {"300 K": [-0.13, -0.07, 0.0, 0.1], "600 K": [-0.32, -0.2, -0.08, 0.07], "900 K": [-0.53, -0.35, -0.17, 0.02]}, "conductivity_mass_in_electron_masses": {"300 K": [3.1, 3.2, 3.2, 4.5], "600 K": [4.8, 4.8, 5.0, 6.8], "900 K": [7.4, 7.4, 7.6, 9.7]}, "seebeck_mass_in_electron_masses": {"300 K": [2.7, 2.7, 2.7, 2.2], "600 K": [2.4, 2.4, 2.3, 1.9], "900 K": [2.0, 2.0, 2.0, 1.7]}, "highest_power_factor_over_relaxation_time_1e10_W_per_m_K2_s": {"300 K": 5.3, "600 K": 6.7, "900 K": 6.1}, "doping_at_that_power_factor_per_cm3": {"300 K": 2e+20, "600 K": 4e+20, "900 K": 5e+20}, "seebeck_coefficient_at_that_power_factor_microvolt_per_K": {"300 K": -163, "600 K": -191, "900 K": -198}, "gap_of_these_bands_eV": 2.69}, "structure": {"cell": {"a": 12.935, "b": 8.326, "c": 10.275, "beta": 135.71}, "sites": [["Te", "4a", 0, -0.0566, 0], ["Se", "4a", 0.074, 0.2531, 0.8427], ["Se", "4a", 0.1565, 0.2922, 0.2462], ["Se", "4a", 0.3238, 0.1433, 0.6599], ["O", "4a", 0.0299, 0.4193, 0.1717], ["O", "4a", 0.0587, 0.1014, 0.1817], ["O", "4a", 0.1019, 0.0631, 0.9497], ["O", "4a", 0.2004, 0.1573, 0.6852], ["O", "4a", 0.2494, 0.2951, 0.4947], ["O", "4a", 0.3125, 0.4926, 0.3046], ["O", "4a", 0.4665, 0.2447, 0.857], ["O", "4a", 0.4593, 0.1585, 0.3363], ["O", "4a", 0.451, 0.308, 0.1063]], "relaxed_in": "r²SCAN", "starting_structure": "a calculated one from the Alexandria database"}, "ground_state": {"method": "r²SCAN", "program": "dft", "energy_above_hull_meV_per_atom": 96, "magnetic_order": "none"}, "notes_on_the_results": {"notes": ["The bands have a gap of 2.69 eV, against a gap of 2.68 eV without spin–orbit coupling.", "Within 0.3 eV of their bottom, the conduction bands have minima at Γ (one valley), at the zone-boundary point k = (0, 0, 0.5) (one valley, in one spin–orbit branch, 0.23 eV higher) and at the zone-boundary point k = (1, 0, −0.5) (one valley, 0.23 eV higher). Here k is in the reciprocal axes of the conventional cell. Valleys with a barrier of under 15 meV between them count as one. Where the coupling parts the spins, a valley that is named for a point may lie beside it.", "The remaining notes are on the crystal's structure and ground state.", "The crystal's relaxation moved far from the starting structure."]}, "run_times": {"this_property": ["r²SCAN+SOC single point with band energies, 2 runs (26 atoms, 3×3×3 k-mesh): 80 s (bands at 33 k-points) and 1.9 min (bands at 70 k-points) on 16 vCPUs (Intel Xeon).", "BoltzTraP2, band interpolation and Boltzmann transport (26 atoms, 32 bands, 63 irreducible k-points): 6 s on 4 vCPUs (AMD EPYC).", "BoltzTraP2, band interpolation and search for valleys (26 atoms, 32 bands, 63 irreducible k-points): 2 s on 4 vCPUs (AMD EPYC).", "Together these used 53 vCPU-minutes."]}}